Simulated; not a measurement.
{"formula": "ScAlO3", "space_group": "Pnma", "property": "point defect", "of": {"defect": "N on O's site", "site": ["O", "8d", 0.1947, 0.5617, 0.6915]}, "method": {"name": "HSE06 supercell at one k-point, with the atoms held where r²SCAN left them after a search in PBEsol, and corrected for its size", "program": "VASP 6.6.1, with our DFT code for the band gap and the permittivities, and pydefect 0.10.1 for the correction", "known_error": "Only two deep acceptors' levels were checked, which were 0.06 and 0.13 eV deeper than measured."}, "notes": ["The remaining notes are on the crystal's structure and ground state.", "The gap in r²SCAN is typically 20 to 30% too narrow, by our tests."], "caution": "Some of these results are doubtful; see the notes after them.", "values": {"host_band_gap_eV": 6.57, "stable_charges": [3, 1, 0, -1], "further_charges_may_be_stable": true, "transition_levels": [{"charges": "+3/+1", "above_valence_band_eV": 1.25, "below_conduction_band_eV": 5.32}, {"charges": "+1/0", "above_valence_band_eV": 1.69, "below_conduction_band_eV": 4.88}, {"charges": "0/-1", "above_valence_band_eV": 2.16, "below_conduction_band_eV": 4.41}]}, "structure": {"cell": {"a": 5.223, "b": 7.211, "c": 4.929}, "sites": [["Sc", "4c", 0.0695, 0.25, 0.4784], ["Al", "4a", 0, 0, 0], ["O", "4c", 0.4555, 0.25, 0.6208], ["O", "8d", 0.1947, 0.5617, 0.6915]], "relaxed_in": "r²SCAN", "starting_structure": "a measured one from the Crystallography Open Database"}, "ground_state": {"method": "r²SCAN", "program": "our DFT code", "energy_above_hull_meV_per_atom": 15, "magnetic_order": "none"}, "notes_on_the_results": {"notes": ["Charges from +3 to −1 were calculated, in a supercell of 80 atoms whose images lie 9.9 Å apart. There, at one mean-value k-point, away from Γ, VASP relaxed 15 defect structures with PBEsol, and then, with r²SCAN, the best at each charge that the defect held. A relaxation stops, often at its first step in the second functional, once it is predicted to gain under 4 meV more in the first or 8 meV in the second, and that gain is counted. One that runs out of steps may have up to 50 meV left. The size correction (after Kumagai and Oba) uses a static permittivity of 16 to 20 by axis. Of two sites it is on the one that is lowest at a charge of −1, by 0.13 eV in PBEsol. Its other charges were started only there, and on another site its levels may differ.", "VASP then ran HSE06 on five of the defect's structures and on the perfect cell, with the atoms held. Those are the states that were stable in r²SCAN or might become so, and the hybrid hasn't tested any other charge. The valence-band top is the perfect cell's highest level, moved by r²SCAN's step from its k-point to the true top, and the gap of 6.6 eV is HSE06's by our DFT code.", "As the Fermi level rises through the gap, the defect's charge goes from +3 to +1, then 0, then −1. (+3/+1) lies 1.25 eV above the valence-band top and 5.32 eV below the conduction-band bottom. It takes more than one electron at once (negative U), and there the charge +2 lies 0.14 eV higher. (+1/0) lies 1.69 eV above the valence-band top and 4.88 eV below the conduction-band bottom. (0/−1) lies 2.16 eV above the valence-band top and 4.41 eV below the conduction-band bottom.", "Counting from the valence-band top, the study from r²SCAN's energies, in the same gap, has (+3/+1) at 1.17 eV; (+1/0) at 1.44 eV; (0/−1) at 2.22 eV.", "At a charge of −1, it has 2 Al at 1.88 Å and 3 Sc at 2.05 to 2.40 Å, where O had 2 Al at 1.89 Å and 3 Sc at 2.11 to 2.57 Å. At a charge of 0, with one unpaired electron and 71% of the atoms' spin on one N, it has 2 Al at 1.93 Å and 3 Sc at 2.19 to 2.56 Å, where O had 2 Al at 1.89 Å and 3 Sc at 2.11 to 2.57 Å. At a charge of +1, it has 1 O at 1.58 Å, 2 Al at 2.03 to 2.07 Å and 2 Sc at 2.12 to 2.17 Å, where O had 2 Al at 1.89 Å and 3 Sc at 2.11 to 2.57 Å (of which 1 Sc is now 3.11 Å away), and lies 0.5 Å off the site. At a charge of +3, it has 2 O at 1.46 to 1.49 Å and 2 Sc at 2.16 to 2.24 Å, where O had 2 Al at 1.89 Å and 3 Sc at 2.11 to 2.57 Å (of which 1 Sc is now 3.70 Å away and 2 Al are now 2.26 to 3.08 Å away), and lies 1.3 Å off the site.", "At a charge of +2, HSE06 leaves a force of 1.0 eV/Å, net of any in the perfect cell, on an atom of a localised state that misses being stable by 0.14 eV, so that state might gain up to some tenths of an eV by relaxing.", "No charge more positive than +3 was calculated, though it may reach one, so a level may be missing. Only the nearest neighbours are listed, so longer bonds may be left out.", "HSE06 often makes so wide a gap too narrow, by a few tenths of an eV or, in the widest, by over 2 eV, so levels may lie further from one edge or both than is given, and one just inside the true gap may be missed."]}, "run_times": {"this_property": ["Our DFT code, r²SCAN single point (20 atoms, 72 k-points): 7 s on 4 vCPUs (AMD EPYC).", "Our DFT code, HSE06 single point with band energies (20 atoms, 36 k-points, bands at 4 k-points): 47 s on 16 vCPUs (AMD EPYC).", "Our DFT code, r²SCAN single point with band energies (20 atoms, 96 k-points, bands at 4 k-points): 13 s on 4 vCPUs (AMD EPYC).", "Our DFT code, r²SCAN DFPT Γ-point phonons, permittivity and Born charges with their ground state (20 atoms, 72 k-points, further k-points of its own for the field's response): 28 s on 16 vCPUs (AMD EPYC).", "pydefect, finite-size charge corrections, 20 runs: 2 to 3 s each on 4 vCPUs (AMD EPYC), summing to 46 s.", "Its runs, timed or not, include those on the perfect crystal, and the semilocal search for the defect's structures."]}}